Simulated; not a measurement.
{"formula": "C13H10N4S", "space_group": "C2/c", "property": "effective masses", "method": {"name": "r²SCAN+rVV10 without spin–orbit coupling or phonons, as the bare bands' conductivity masses, averaged over each edge's carriers at 300 K", "program": "The DFT code and BoltzTraP2 26.3.1"}, "notes": ["A carrier's mass is the harmonic mean over directions.", "The distance to the next band is the least at one k-point, among the states within 0.1 eV of the edge.", "Values are capped at 50 mₑ. A heavier mass is only rough, and the interpolation's noise can make it far too light.", "Coordinates of k are in the reciprocal axes of the conventional cell."], "caution": "The crystal's structure or ground state is in some doubt; see the notes after the results.", "values": {"electron_mass_mₑ": 3.4, "electron_masses_by_direction_mₑ": {"along b": 2.5, "at 24° from [101]": 2.7, "at 16° from [10−1]": 8.6}, "electron_density_of_states_mass_mₑ": 3.3, "effective_density_of_conduction_states_at_300_K_per_cm3": 1.5e+20, "conduction_bottom_at": "Γ", "distance_to_the_next_conduction_band_eV": 0.22, "hole_mass_mₑ": 7.1, "hole_masses_by_direction_mₑ": {"along c": 2.5, "normal to the bc plane": "over 50", "along b": "over 50"}, "hole_density_of_states_mass_mₑ": 9.1, "effective_density_of_valence_states_at_300_K_per_cm3": 6.9e+20, "valence_top_at": "near k = (0, 0.47, 0)", "distance_to_the_next_valence_band_eV": 0.03}, "structure": {"cell": {"a": 14.686, "b": 11.806, "c": 6.744, "beta": 95.74}, "sites": [["C", "4e", 0, 0.0044, 0.25], ["C", "8f", 0.0772, 0.3468, 0.9336], ["C", "8f", 0.1035, 0.2616, 0.8091], ["C", "8f", 0.1385, 0.434, 0.9844], ["C", "8f", 0.1887, 0.2608, 0.736], ["C", "8f", 0.2246, 0.434, 0.9152], ["C", "8f", 0.2497, 0.3477, 0.791], ["H", "8f", 0.0116, 0.343, 0.9934], ["H", "8f", 0.1196, 0.5006, 0.0828], ["H", "8f", 0.1821, 0.1527, 0.2586], ["H", "8f", 0.2066, 0.1917, 0.6416], ["H", "8f", 0.2264, 0, 0.0398], ["N", "8f", 0.0456, 0.1662, 0.7654], ["N", "8f", 0.0764, 0.0621, 0.7753], ["S", "4e", 0, 0.1475, 0.25]], "relaxed_in": "r²SCAN+rVV10", "starting_structure": "a measured one from the Crystallography Open Database"}, "ground_state": {"method": "r²SCAN+rVV10", "program": "dft", "energy_above_hull_meV_per_atom": 317, "magnetic_order": "none"}, "notes_on_the_results": {"notes": ["The valence band comes within 0.02 eV of its top at Γ too.", "Holes, whose edge lies at a point near k = (0, 0.47, 0): 2.45 mₑ along c, 140 normal to the bc plane and 200 along b, with a harmonic mean of 7.15. Their band comes within 0.02 eV of that edge at Γ, where the gap counts as direct. Their density-of-states mass, with all bands and valleys, is 9.15 mₑ. At the edge's own wavevector, the next band lies 0.12 eV lower. Among the states within 0.1 eV of the edge, that vertical distance falls to about 0.03 eV.", "The remaining notes are on the crystal's structure and ground state.", "Its volume ends 7% smaller than in the measured structure from which it began. The calculation leaves out thermal and zero-point expansion.", "In our tests on crystals of molecules, so narrow a gap in r²SCAN+rVV10 was typically 25 to 40% narrower than HSE06's, which may itself be too narrow."], "on_the_method": {"known_error": "We have no test on crystals of molecules or on bands as narrow as its electrons' and holes', whose masses depend strongly on the functional, and whose real carriers often hop as small polarons."}}, "run_times": {"this_property": ["r²SCAN+rVV10 single point with band energies, 6 runs (56 atoms, 16 k-points): from 6 s (bands at 1 k-point) to 65 s (bands at 320 k-points) on 16 vCPUs, summing to 2.9 min.", "BoltzTraP2, band interpolation and Boltzmann transport (56 atoms, 6 bands, 238 irreducible k-points): 4 s on 4 vCPUs (AMD EPYC).", "Together these used 46 vCPU-minutes."]}}